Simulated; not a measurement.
{"formula": "La8RuCu2", "space_group": "C2/m", "property": "orbital make-up of the electronic states", "method": {"name": "r²SCAN, with Löwdin's projections of the states", "program": "our DFT code", "known_error": "In our tests on 61 crystals, our DFT code and VASP agreed within 0.05 eV on a centre and 1 point on a share nine times in ten, but another choice of orbitals often changes a share by 10 to 60% of itself, and typically moves a centre by 0.1 eV, or by 0.3 for an early metal's d and 0.7 for a metal's p."}, "notes": ["Our DFT code projects the states on free atoms' orbitals, made orthogonal by Löwdin's method, and our own script averages over energy, so counts and shares are approximate.", "A shell's centre is the mean energy of the middle 80% of its filled states, over all its element's atoms, and its marks are the means around their 10% and 90% points. Its count includes its share of the bonds, so a formally empty shell has one too.", "Energies are from the Fermi level, and states are counted down to −12 eV, or −17 for La 5d. A shell may have gaps between its marks, so its centre is a mean and needn't be a level. Weight in a distant band can pull a mark far out, and the centre too.", "Densities of states are of both spins, and are converged to about 5%, except beside narrow peaks and in dips. Those at the Fermi level are averaged over about 0.1 eV, so beside a steep edge they take in its tail.", "The rest of the states lies in shells that aren't named, such as most elements' outer s, or in no orbital, as between the atoms. Most metals' empty p shells aren't projected on, so their neighbours' counts and shares take in part of that weight.", "The d shell of La is wide enough to take in part of the neighbours' states, so its weight in the filled states and at the Fermi level can be too high.", "The f shell of La is empty in the free atom, so its count is mixed in from other states, and its weight in the filled states and at the Fermi level depends much on the projection."], "structure": {"cell": {"a": 17.852, "b": 4.974, "c": 7.376, "beta": 92.55}, "sites": [["La", "4i", 0.0911, 0, 0.4626], ["La", "4i", 0.1516, 0, 0.982], ["La", "4i", 0.2876, 0, 0.6633], ["La", "4i", 0.4806, 0, 0.2234], ["Ru", "2a", 0, 0, 0], ["Cu", "4i", 0.3085, 0, 0.2675]], "relaxed_in": "r²SCAN", "starting_structure": "a calculated one from the Alexandria database"}, "values": {"filled_shells": {"La 5d": {"electrons_per_atom": 2.3, "centre_eV": -1.3, "lower_mark_eV": -3.1, "upper_mark_eV": -0.2}, "La 4f": {"electrons_per_atom": 0.1, "centre_eV": -1.17, "lower_mark_eV": -2.9, "upper_mark_eV": -0.1}, "Ru 4d": {"electrons_per_atom": 7.3, "centre_eV": -2.06, "lower_mark_eV": -2.5, "upper_mark_eV": -1.1}, "Cu 3d": {"electrons_per_atom": 9.6, "centre_eV": -3.08, "lower_mark_eV": -3.2, "upper_mark_eV": -2.9}}, "states_at_the_fermi_level_per_eV_per_atom": 0.98, "mean_states_per_eV_per_atom_in_ranges_from_the_fermi_level": {"−1.5 to 0 eV": 1.05, "−0.3 to 0 eV": 0.98, "0 to 0.3 eV": 1.02, "0 to 1.5 eV": 1.31}, "shares_at_the_fermi_level_percent": {"La 5d": 71, "La 4f": 8, "Ru 4d": 4, "Cu 3d": 2, "the rest": 15}, "states_at_the_fermi_level_per_eV_per_atom_of_its_element": {"La 5d": 0.96, "La 4f": 0.11, "Ru 4d": 0.41, "Cu 3d": 0.1}}, "ground_state": {"method": "r²SCAN", "program": "our DFT code", "energy_above_hull_meV_per_atom": 66, "magnetic_order": "none"}, "notes_on_the_results": {"notes": ["Within 1.5 eV of the Fermi level the density of states, per eV and atom and averaged over about 0.1 eV, is highest (2.02) at the upper end of that range. Within 1.5 eV of the Fermi level it is lowest (0.79) at the lower end of that range."]}, "run_times": {"this_property": ["Our DFT code, r²SCAN single point with density of states (11 atoms, 320 k-points, 1,764-point k-mesh for the density of states): 2.0 min on 16 vCPUs (AMD EPYC)."]}}